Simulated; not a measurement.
{"formula": "Cu2Zn4Al", "space_group": "Cmmm", "property": "plasma frequency and Fermi velocity", "method": {"name": "r²SCAN", "program": "The DFT code and BoltzTraP2 26.3.1", "known_error": "In our tests on 28 metals, its plasma frequencies missed the measured ones by 13% in the median and were mostly too high, most of all in the magnets Fe and FeSn, at 1.7 and 2.6 times the measured."}, "notes": ["BoltzTraP2 interpolated the bands from 900 irreducible k-points. The sums over the Fermi surface are at 300 K, without spin–orbit coupling. The plasma frequency is Drude's, unscreened. All electrons are taken to have one mean free path λ, which isn't calculated. Correlations that make electrons heavier are left out."], "values": {"plasma_frequency_eV": 6.56, "rms_fermi_velocity_1e5_m_per_s": 10.6, "resistivity_times_mean_free_path_1e-16_ohm_m2": 13.1, "lowest_plasma_frequency_eV": 6.07, "highest_plasma_frequency_eV": 7.24, "resistivity_times_mean_free_path_along_best_axis_1e-16_ohm_m2": 11.8, "resistivity_times_mean_free_path_along_worst_axis_1e-16_ohm_m2": 14.0}, "structure": {"cell": {"a": 4.122, "b": 16.831, "c": 2.707}, "sites": [["Cu", "4i", 0, 0.0699, 0], ["Zn", "4i", 0, 0.3469, 0], ["Zn", "4j", 0, 0.2017, 0.5], ["Al", "2c", 0.5, 0, 0.5]], "relaxed_in": "r²SCAN", "starting_structure": "a calculated one from the Alexandria database"}, "ground_state": {"method": "r²SCAN", "program": "dft", "energy_above_hull_meV_per_atom": 69, "magnetic_order": "none"}, "notes_on_the_results": {"notes": ["The plasma frequency is 7.24 eV along a, 6.32 along b and 6.07 along c, with a root mean square of 6.56. On their own k-mesh, these sums have 0.20 states per eV and atom at the Fermi level.", "The resistivity times λ is 11.8 × 10⁻¹⁶ Ω m² along a, 13.9 along b and 14.0 along c, with a harmonic mean of 13.1."]}, "run_times": {"this_property": ["r²SCAN single point with band energies (7 atoms, 480 k-points, bands at 146 k-points): 27 s on 4 vCPUs (Intel Xeon).", "r²SCAN single point with band energies, 4 runs (7 atoms, 480 k-points): from 9 s (bands at 366 k-points) to 15 s (bands at 320 k-points) on 16 vCPUs (Intel Xeon), summing to 47 s.", "BoltzTraP2, band interpolation and Boltzmann transport, 3 runs (7 atoms, 7 bands): from 9 s (146 irreducible k-points) to 13 s (366 irreducible k-points) on 4 vCPUs (AMD EPYC), summing to 33 s.", "Together these used 17 vCPU-minutes."]}}